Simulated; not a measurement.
{"series": "Zr in the voids of amorphous Ta–Si–N with about 2.5 to 3 Ta to each Si", "what_changes": "the share of N", "about": "These values are gathered from the members' own records, and the series may have further members that aren't given here. A pair of members is compared in the methods that have both. The methods disagree on it if two put it in opposite orders, each by more than any stated margin, and it's otherwise too close to tell if one is within that margin. Signs are counted likewise. A percentage is null where the mean size is within the margin. Agreement between methods doesn't show that they're right.", "quantities": [{"quantity": "the mean solution energy of an extra atom that was put into a void, against its element, in eV", "methods_and_checks": ["Plane-wave PAW DFT, on paths that a learned potential proposed, in cells of 100 to 120 atoms that learned potentials quenched. The other methods are single points on them, and PBEsol's and RPBE's are scaled to their own volumes. This missed its check. It rests on three loose measurements of Cu's activation energy, with a mark of 25% on average. The last probably includes the energy of solution, and our mean top over the element is 58% under it. We found no value that we could use for amorphous Ta–N, Ta–Si–N, Ti–Si–N, W–N or a carbide. In 32 scored cases in metallic glasses the same barrier was on average 53% off, and too low in all. So these single hops' barriers and rates shouldn't be taken for those of long-range diffusion. No solution energy was checked. Sites differ, so in nitrides and carbides a case's mean solution energy has a standard error of about 0.24 eV (34% of its typical size), and its mean barrier one of 0.23 eV (18%). In other hosts those are 0.16 eV (26%) and 0.18 eV (16%)."], "members": [{"member": "amorphous Ta₇₅Si₂₅", "note": "In 4 of 6 places it took a host atom's site.", "r²SCAN": 1.63, "PBEsol": 1.5, "RPBE": 1.49}, {"member": "amorphous Ta₅₀Si₂₀N₃₀", "note": "In 1 of 6 places it took a host atom's site.", "r²SCAN": -0.91, "PBEsol": -1.05, "RPBE": -0.8}, {"member": "amorphous Ta₃₆Si₁₄N₅₀", "note": "Its record has doubts on 2 of 6 places.", "r²SCAN": -2.26, "PBEsol": -2.49, "RPBE": -1.93}], "agreement": {"margin": 0.05, "all methods": {"on_each_member's_sign": {"agree": 3, "disagree": 0}, "on_each_pair's_order": {"agree": 3, "disagree": 0}}, "PBEsol against r²SCAN": {"on_each_member's_sign": {"agree": 3, "disagree": 0}, "on_each_pair's_order": {"agree": 3, "disagree": 0}, "mean_difference": -0.167, "mean_absolute_difference_as_percent_of_the_mean_size": 10.4, "mean_absolute_difference_in_changes_between_members_as_percent_of_their_mean_size": 2.6}, "RPBE against r²SCAN": {"on_each_member's_sign": {"agree": 3, "disagree": 0}, "on_each_pair's_order": {"agree": 3, "disagree": 0}, "mean_difference": 0.1, "mean_absolute_difference_as_percent_of_the_mean_size": 12.1, "mean_absolute_difference_in_changes_between_members_as_percent_of_their_mean_size": 12.1}}}, {"quantity": "the mean barrier of the lowest single hop that was found from where it came to rest, in eV", "methods_and_checks": ["Plane-wave PAW DFT, on paths that a learned potential proposed, in cells of 100 to 120 atoms that learned potentials quenched. The other methods are single points on them, and PBEsol's and RPBE's are scaled to their own volumes. This missed its check. It rests on three loose measurements of Cu's activation energy, with a mark of 25% on average. The last probably includes the energy of solution, and our mean top over the element is 58% under it. We found no value that we could use for amorphous Ta–N, Ta–Si–N, Ti–Si–N, W–N or a carbide. In 32 scored cases in metallic glasses the same barrier was on average 53% off, and too low in all. So these single hops' barriers and rates shouldn't be taken for those of long-range diffusion. No solution energy was checked. Sites differ, so in nitrides and carbides a case's mean solution energy has a standard error of about 0.24 eV (34% of its typical size), and its mean barrier one of 0.23 eV (18%). In other hosts those are 0.16 eV (26%) and 0.18 eV (16%)."], "members": [{"member": "amorphous Ta₇₅Si₂₅", "note": "In 4 of 6 places it took a host atom's site.", "r²SCAN": 2.09, "PBEsol": 2.03, "RPBE": 1.93}, {"member": "amorphous Ta₅₀Si₂₀N₃₀", "note": "In 1 of 6 places it took a host atom's site.", "r²SCAN": 1.99, "PBEsol": 2.0, "RPBE": 1.88}, {"member": "amorphous Ta₃₆Si₁₄N₅₀", "note": "Its record has doubts on 2 of 6 places.", "PBEsol": 2.26, "RPBE": 2.09}]}, {"quantity": "the mean energy at that hop's top, against the guest's element, in eV", "methods_and_checks": ["Plane-wave PAW DFT, on paths that a learned potential proposed, in cells of 100 to 120 atoms that learned potentials quenched. The other methods are single points on them, and PBEsol's and RPBE's are scaled to their own volumes. This missed its check. It rests on three loose measurements of Cu's activation energy, with a mark of 25% on average. The last probably includes the energy of solution, and our mean top over the element is 58% under it. We found no value that we could use for amorphous Ta–N, Ta–Si–N, Ti–Si–N, W–N or a carbide. In 32 scored cases in metallic glasses the same barrier was on average 53% off, and too low in all. So these single hops' barriers and rates shouldn't be taken for those of long-range diffusion. No solution energy was checked. Sites differ, so in nitrides and carbides a case's mean solution energy has a standard error of about 0.24 eV (34% of its typical size), and its mean barrier one of 0.23 eV (18%). In other hosts those are 0.16 eV (26%) and 0.18 eV (16%)."], "members": [{"member": "amorphous Ta₇₅Si₂₅", "note": "In 4 of 6 places it took a host atom's site.", "r²SCAN": 3.72, "PBEsol": 3.53, "RPBE": 3.42}, {"member": "amorphous Ta₅₀Si₂₀N₃₀", "note": "In 1 of 6 places it took a host atom's site.", "r²SCAN": 1.08, "PBEsol": 0.95, "RPBE": 1.08}, {"member": "amorphous Ta₃₆Si₁₄N₅₀", "note": "Its record has doubts on 2 of 6 places.", "r²SCAN": 0.05, "PBEsol": -0.23, "RPBE": 0.17}], "agreement": {"margin": 0.05, "all methods": {"on_each_member's_sign": {"agree": 2, "disagree": 1}, "on_each_pair's_order": {"agree": 3, "disagree": 0}}, "PBEsol against r²SCAN": {"on_each_member's_sign": {"agree": 2, "disagree": 0, "too_close_to_tell": 1}, "on_each_pair's_order": {"agree": 3, "disagree": 0}, "mean_difference": -0.2, "mean_absolute_difference_as_percent_of_the_mean_size": 12.4, "mean_absolute_difference_in_changes_between_members_as_percent_of_their_mean_size": 4.1}, "RPBE against r²SCAN": {"on_each_member's_sign": {"agree": 2, "disagree": 0, "too_close_to_tell": 1}, "on_each_pair's_order": {"agree": 3, "disagree": 0}, "mean_difference": -0.06, "mean_absolute_difference_as_percent_of_the_mean_size": 8.7, "mean_absolute_difference_in_changes_between_members_as_percent_of_their_mean_size": 11.4}}}]}